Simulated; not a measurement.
{"formula": "BiOCl", "space_group": "P4/nmm", "property": "the optical frequencies, with the atoms that move in each", "method": {"name": "lattice dynamics at Γ, starting from the crystal as relaxed in optB88-vdW", "program": "VASP 6.6.1", "run_in": "optB88-vdW", "as_run": ["VASP calculated the vibrations at Γ from displacements in optB88-vdW, for the relaxed crystal."], "in_general": "The harmonic frequencies at the zone centre of the primitive cell are calculated in the ground state's own method and magnetic order, for a metal or an insulator. They leave out the longitudinal shift, anharmonicity and the rest of the zone, so they can't show that a crystal is stable. Against 15 or more crystals' measurements, r²SCAN's and HSE06's highest frequency was typically 2 or 3% off, more if soft. Our DFT code gives the force constants, or VASP the forces on displaced atoms, from which our own scripts take them. The scripts impose the crystal's symmetry and the acoustic sum rule, and find the modes."}, "notes": ["VASP calculated the vibrations at Γ from displacements in optB88-vdW, for the relaxed crystal."], "structure": {"origin_choice": 2, "cell": {"a": 3.926, "c": 7.429}, "sites": [["Bi", "2c", 0.25, 0.25, 0.1712], ["O", "2a", 0.75, 0.25, 0], ["Cl", "2c", 0.25, 0.25, 0.6476]], "relaxed_in": "optB88-vdW", "starting_structure": "a measured one from the Crystallography Open Database"}, "values": {"lowest_optical_vibration_at_Γ_in_cm⁻¹": 68, "highest_vibration_at_Γ_without_the_longitudinal_shift_in_cm⁻¹": 462}, "notes_on_the_results": {"notes": ["Optical vibrations at Γ in cm⁻¹, each with the element that has the largest share of its kinetic energy: 68 (×2, 100% Bi), 85 (×2, 80% Cl), 128 (84% Cl), 142 (79% Bi), 144 (×2, 100% Cl), 194 (79% Cl), 281 (×2, 91% O), 383 (100% O), 435 (×2, 100% O), 462 (93% O). In a polar crystal these are the transverse frequencies.", "Each element's frequency in cm⁻¹, if one of its atoms moved in every primitive cell, all in step, with the other atoms held, as a root mean square over sites and directions: Bi 93, O 381 and Cl 139. That leaves out the forces between an atom and its own copies, the nearest 3.9 Å away, so an atom that moved alone could be far faster. The root mean square of all the frequencies at Γ, with the three acoustic ones as zero, is 240 cm⁻¹."]}, "run_times": {"this_calculation": ["VASP, optB88-vdW forces in one displaced cell for Γ phonons, 8 runs (6 atoms, 128 k-points): 40 to 81 s each on 16 vCPUs, summing to 8.0 min."]}}